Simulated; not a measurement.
{"formula": "VS2", "space_group": "P6_3mc", "property": "orbital make-up of the electronic states", "method": {"name": "r²SCAN+rVV10, with Löwdin's projections of the states", "program": "our DFT code", "known_error": "In our tests on 61 crystals, our DFT code and VASP agreed within 0.05 eV on a centre and 1 point on a share nine times in ten, but another choice of orbitals often changes a share by 10 to 60% of itself, and typically moves a centre by 0.1 eV, or by 0.3 for an early metal's d and 0.7 for a metal's p."}, "notes": ["Our DFT code projects the states on free atoms' orbitals, made orthogonal by Löwdin's method, and our own script averages over energy, so counts and shares are approximate.", "A shell's centre is the mean energy of the middle 80% of its filled states, over all its element's atoms, and its marks are the means around their 10% and 90% points. Its count includes its share of the bonds, so a formally empty shell has one too.", "Energies are from the valence-band top, and states are counted down to −17 eV. A shell may have gaps between its marks, so its centre is a mean and needn't be a level. Weight in a distant band can pull a mark far out, and the centre too.", "The shares of the highest filled and the lowest empty state are means over any states that are degenerate with them. Those within 0.3 eV can differ, since a flatter band nearby can outweigh that state.", "The rest of the states lies in shells that aren't named, such as most elements' outer s, or in no orbital, as between the atoms. Most metals' empty p shells aren't projected on, so their neighbours' counts and shares take in part of that weight.", "The remaining notes are on the crystal's structure and ground state.", "r²SCAN+rVV10 can choose the wrong magnetic order, or give one to a crystal that really has none."], "caution": "The crystal's structure or ground state is in some doubt; see the notes after the results.", "structure": {"cell": {"a": 3.176, "c": 24.196}, "sites": [["V", "2b", "1/3", "2/3", 0], ["V", "2b", "1/3", "2/3", 0.2492], ["S", "2a", 0, 0, 0.061], ["S", "2a", 0, 0, 0.4387], ["S", "2b", "1/3", "2/3", 0.6881], ["S", "2b", "1/3", "2/3", 0.8104]], "relaxed_in": "r²SCAN+rVV10", "starting_structure": "a calculated one from the Open Quantum Materials Database"}, "values": {"filled_shells": {"V 3d": {"electrons_per_atom": 3.8, "centre_eV": -2.77, "lower_mark_eV": -6.9, "upper_mark_eV": -0.9}, "S 3p": {"electrons_per_atom": 4.4, "centre_eV": -3.39, "lower_mark_eV": -5.6, "upper_mark_eV": -1.4}}, "shares_within_0.3_eV_of_the_valence_band_top_percent": {"V 3d": 56, "S 3p": 40, "the rest": 4}, "shares_within_0.3_eV_of_the_conduction_band_bottom_percent": {"V 3d": 81, "S 3p": 12, "the rest": 7}, "shares_of_the_highest_filled_state_percent": {"V 3d": 61, "S 3p": 35, "the rest": 4}, "shares_of_the_lowest_empty_state_percent": {"V 3d": 76, "S 3p": 14, "the rest": 10}}, "ground_state": {"method": "r²SCAN+rVV10", "program": "our DFT code", "energy_above_hull_meV_per_atom": 13, "magnetic_order": "ferrimagnetic", "kind_of_order_is_decided_in_this_method": false}, "notes_on_the_results": {"notes": ["The remaining notes are on the crystal's structure and ground state.", "The crystal's relaxation began in space group C222_1 with 12 atoms in the primitive cell, and didn't keep that symmetry, though it ended within 0.03 Å of some that it had lacked.", "The magnetic order is undecided, since the lowest states are too close to rank with confidence. Its opposed V moments are equal, as in an antiferromagnet, and it counts as ferrimagnetic only because no symmetry relates their sites.", "Calculated moments can open a gap as narrow as this crystal's in one that is really a metal, as r²SCAN's do in TaSe₂, though a real gap may also be wider."]}, "run_times": {"this_property": ["Our DFT code, r²SCAN+rVV10 single point with density of states (12 atoms, 507 k-points, 1,200-point k-mesh for the density of states, spin-polarised): 4.4 min on 16 vCPUs (AMD EPYC)."]}}